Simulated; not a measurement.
{"formula": "Cu2InAlTe4", "space_group": "I-4", "property": "point defect", "of": {"defect": "In vacancy"}, "method": {"name": "HSE06 supercell at one k-point, with the atoms held where r²SCAN+rVV10 left them after a search in PBEsol, and corrected for its size", "program": "VASP 6.6.1, with our DFT code for the band gap and the permittivities, and pydefect 0.10.1 for the correction", "known_error": "This sort of defect wasn't checked systematically, but donors' levels deeper than 0.1 eV were 0.3 eV from measured ones on average, and anion vacancies' 0.5 eV."}, "notes": ["Charges from +1 to −3 were calculated, in a supercell of 48 atoms whose images lie 11.4 Å apart. There, at one mean-value k-point, away from Γ, VASP relaxed 21 defect structures with PBEsol, and then, with r²SCAN+rVV10, the best at each charge that the defect held. A relaxation stops, often at its first step in the second functional, once it is predicted to gain under 4 meV more in the first or 8 meV in the second, and that gain is counted. One that runs out of steps may have up to 50 meV left. The size correction (after Kumagai and Oba) uses a static permittivity of 11.6 to 11.9 by axis.", "At a charge of −1 or above, the vacancy's holes can bond the anions around it in many ways. So further starting structures brought those anions together, or moved one towards the empty site. The most promising new structures, if any, were also relaxed in r²SCAN+rVV10, and count where it finds them clearly lower. A still lower one isn't ruled out.", "The remaining notes are on the crystal's structure and ground state.", "r²SCAN+rVV10 puts Cu's and Ag's filled d levels too high, so such a compound's gap is typically 0.6 to 1.1 eV too narrow, and can close.", "With spin–orbit coupling a gap in r²SCAN+rVV10 is usually too narrow, so it needn't be nearer the real one than the gap without."], "caution": "Some of these results are doubtful; see the notes after them.", "values": {"host_band_gap_eV": 1.55, "stable_charges": [0, -1, -2, -3], "further_charges_may_be_stable": true, "transition_levels": [{"charges": "0/-1", "above_valence_band_eV": null, "below_conduction_band_eV": null}, {"charges": "-1/-2", "above_valence_band_eV": null, "below_conduction_band_eV": null}, {"charges": "-2/-3", "above_valence_band_eV": null, "below_conduction_band_eV": null}]}, "structure": {"cell": {"a": 6.106, "c": 12.182}, "sites": [["Cu", "2a", 0, 0, 0], ["Cu", "2c", 0, 0.5, 0.25], ["In", "2b", 0, 0, 0.5], ["Al", "2d", 0, 0.5, 0.75], ["Te", "8g", 0.2286, 0.2372, 0.1303]], "relaxed_in": "r²SCAN+rVV10", "starting_structure": "a calculated one, made by putting other elements into a structure from the Materials Project or the Crystallography Open Database and relaxing it with the learned potential PET-OMat"}, "ground_state": {"method": "r²SCAN+rVV10", "program": "our DFT code", "energy_above_hull_meV_per_atom": 2, "magnetic_order": "none"}, "notes_on_the_results": {"notes": ["VASP then ran HSE06 on four of the defect's structures and on the perfect cell, with the atoms held. Those are the states that were stable in r²SCAN or might become so, and the hybrid hasn't tested any other charge. The valence-band top is the perfect cell's highest level, moved by r²SCAN's step from its k-point to the true top, and the gap of 1.5 eV is HSE06's by our DFT code. These values leave out spin–orbit coupling, which narrows the ground state's gap by 0.18 eV.", "A carrier is widely spread in the hybrid. In so small a cell its exchange with itself and the size correction then make its level too deep, so that isn't settled. In our tests such acceptors came out 0.15 to 0.35 eV deeper than measured.", "As the Fermi level rises through the gap, the defect's charge goes from 0 to −1, then −2, then −3. (0/−1) isn't settled, and came out 0.28 eV above the valence-band top and 1.27 eV below the conduction-band bottom. (−1/−2) isn't settled, and came out 0.46 eV above the valence-band top and 1.09 eV below the conduction-band bottom. (−2/−3) isn't settled, and came out 0.93 eV above the valence-band top and 0.62 eV below the conduction-band bottom. No positive state was found to be stable in the gap.", "Counting from the valence-band top, the study from r²SCAN+rVV10's energies, in the same gap, has (0/−1) shallow, about 0.051 eV from the valence-band top by a hydrogen-like model; (−1/−2) at 0.38 eV; (−2/−3) at 0.73 eV.", "At a charge of −3, its 4 nearest Te (at first 2.80 Å away) move about 0.3 Å inwards. At a charge of −2, with one unpaired electron and 35% of the atoms' spin on two Te, its 4 nearest Te (at first 2.80 Å away) move about 0.25 Å inwards. At a charge of −1, its 4 nearest Te (at first 2.80 Å away) move about 0.3 Å inwards. At a charge of 0, with one unpaired electron and 46% of the atoms' spin on three Te, its 4 nearest Te (at first 2.80 Å away) move about 0.3 Å inwards.", "At a charge of 0, −1 and −2 a carrier has a wide orbital, which in so small a cell gains up to 0.10 eV too much by exchange with itself, so it may be bound that much less.", "The study in r²SCAN has these doubts, which the hybrid hasn't tested. With the Fermi level at the conduction-band bottom, Cu on In's site and a distant vacancy of Cu together cost 1.2 eV less, so there this vacancy may turn into such a pair."]}, "run_times": {"this_property": ["Our DFT code, r²SCAN single point, 2 runs (8 atoms): 8 s (4×4×4 k-mesh) and 15 s (200 k-points) on 4 vCPUs (AMD EPYC).", "Our DFT code, r²SCAN single point with band energies, 3 runs (8 atoms): from 12 s (4×4×4 k-mesh, bands at 23 k-points) to 22 s (4×4×4 k-mesh, bands at 62 k-points) on 4 vCPUs (AMD EPYC), summing to 46 s.", "Our DFT code, HSE06 single point with band energies (8 atoms, 75 k-points, bands at 2 k-points): 67 s on 16 vCPUs (AMD EPYC).", "Our DFT code, r²SCAN DFPT Γ-point phonons, permittivity and Born charges with their ground state (8 atoms, 5×5×5 k-mesh, 7×7×7 k-mesh for the density and further k-points of its own for the field's response): 89 s on 16 vCPUs (AMD EPYC).", "pydefect, finite-size charge corrections, 26 runs: 2 to 3 s each on 4 vCPUs, summing to 61 s.", "Its runs, timed or not, include those on the perfect crystal, and the semilocal search for the defect's structures."]}}